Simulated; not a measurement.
{"formula": "CuTe2Br", "space_group": "P2_1/c", "property": "effective masses", "method": {"name": "r²SCAN+rVV10 without spin–orbit coupling or phonons, as the bare bands' conductivity masses, averaged over each edge's carriers at 300 K", "program": "The DFT code and BoltzTraP2 26.3.1"}, "notes": ["The layers lie in the ab plane.", "A carrier's mass is the harmonic mean over directions.", "The distance to the next band is the least at one k-point, among the states within 0.1 eV of the edge.", "Spin–orbit coupling on its heavy atoms can change the masses markedly.", "Coordinates of k are in the reciprocal axes of the conventional cell.", "The remaining notes are on the crystal's structure and ground state.", "r²SCAN+rVV10 puts Cu's and Ag's filled d levels too high, so such a compound's gap is typically 0.6 to 1.1 eV too narrow, and can close."], "caution": "Some of these results are doubtful; see the notes after them.", "values": {"electron_mass_mₑ": 0.77, "electron_masses_by_direction_mₑ": {"at 14° from the normal to the ab plane": 0.54, "along b": 0.67, "at 14° from a": 1.9}, "electron_mass_within_layers_mₑ": 0.95, "electron_density_of_states_mass_mₑ": 0.78, "effective_density_of_conduction_states_at_300_K_per_cm3": 1.7e+19, "conduction_bottom_at": "Γ", "distance_to_the_next_conduction_band_eV": 0.23, "hole_mass_mₑ": 1.5, "hole_masses_by_direction_mₑ": {"at 3° from [10−1]": 1.2, "along b": 1.4, "at 21° from [101]": 2.4}, "hole_mass_within_layers_mₑ": 1.4, "hole_density_of_states_mass_mₑ": 3.9, "effective_density_of_valence_states_at_300_K_per_cm3": 1.9e+20, "valence_top_at": "near k = (0.09, 0.38, 0.06)", "distance_to_the_next_valence_band_eV": 0.0}, "structure": {"cell": {"a": 8.346, "b": 5.024, "c": 12.31, "beta": 116.66}, "sites": [["Cu", "4e", 0.1814, 0.1487, 0.25], ["Te", "4e", 0.2727, 0.0054, 0.6396], ["Te", "4e", 0.418, 0.7009, 0.857], ["Br", "4e", 0.0907, 0.0988, 0.8841]], "relaxed_in": "r²SCAN+rVV10", "starting_structure": "a calculated one from the Materials Project"}, "ground_state": {"method": "r²SCAN+rVV10", "program": "dft", "energy_above_hull_meV_per_atom": 0, "magnetic_order": "none"}, "notes_on_the_results": {"notes": ["The gap of these bands, 0.70 eV, is well under HSE06's with spin–orbit coupling, 1.26, so their edges may be other states than the real ones, or have other shapes."], "on_the_method": {"known_error": "These bands' gap is far from HSE06's, which our tests don't cover, and a light band's mass can then be off by a factor of two or more."}}, "run_times": {"this_property": ["r²SCAN+rVV10 single point with band energies, 7 runs (16 atoms, 48 k-points): from 10 s (bands at 1 k-point) to 45 s (bands at 320 k-points) on 16 vCPUs (AMD EPYC), summing to 3.1 min.", "BoltzTraP2, band interpolation and Boltzmann transport (16 atoms, 8 bands, 593 irreducible k-points): 22 s on 4 vCPUs (AMD EPYC).", "Together these used 51 vCPU-minutes."]}}